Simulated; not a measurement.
{"material": "amorphous Al₇₄Si₁₈Y₈ oxide", "family": "amorphous high-κ oxides", "design": {"base": "Al", "second": "Si", "second_percent": 18, "third": "Y", "third_percent": 8, "fourth": null, "fourth_percent": 0, "nitrogen": 0}, "nominal_atomic_percent": {"Al": 28.57, "O": 61.39, "Si": 6.95, "Y": 3.09}, "method": "One cell of this glass, which learned potentials quenched from the melt and DFT then relaxed. One cell's values scatter about the glass's. Springs kept the hot anions from pairing. So fast a quench leaves more disorder than a real glass has, and the composition may really crystallise or unmix. VASP then calculated the cells in r²SCAN+rVV10 at one k-point, without spin. A cell counts as relaxed if no force is over 0.15 eV/Å. A learned potential proposes how the ions follow a strain or a field, and directions in which it slides are pinned. That can leave one cell's modulus a fifth too high. The moduli are Voigt's averages, an upper bound. Neighbours are counted within 1.32 times the cation's usual distance to its three nearest anions, and their means are over the cations. The mean bond length averages each kind of bond's median. The formation energy is from the elements' crystals and molecules, whose runs had their own cutoff and k-meshes, with no correction. The electrons' responses are plain r²SCAN's. The spectrum is of independent electrons on a finer mesh, with the empty bands raised by HSE06's shift. Tauc's line is fitted where α is 30,000 to 200,000 per cm, and no gap is given where it ends well below the cells' lowest transitions. The index is at 633 nm, from ε∞ in a finite field, with that spectrum's dispersion.", "check_against_measurements": {"summary": "Against measurements on dense films and bulk glasses of oxides and oxynitrides, this method's mean error, and its root-mean-square error in a change, were: density 1% low and 5% (45 cases); Young's modulus 18% low and 21% (29 cases); index 1% high and 3% (34 cases); dielectric constant κ 3% low and 37% (76 cases); Tauc gap 13% low and 23% (31 cases, and 1 with no value). Over amorphous materials of all sorts, they were 1% high and 2% for 50 bond lengths, and 1% high and 13% for 53 coordination numbers. No formation energy or thermal conductivity was compared.", "properties": {"density": {"bar": "met", "least_change_taken_as_resolved": "12%"}, "Young's modulus": {"bar": "missed, with an error in a change of 21% (23% among films), against a bar of 11% and 64% for predicting no change", "least_change_taken_as_resolved": "26%"}, "refractive index": {"bar": "missed, with an error in a change of 4.1% among films, against a bar of 3.5% and 19% for predicting no change", "least_change_taken_as_resolved": "7%"}, "dielectric constant κ": {"bar": "missed, with an error in a change of 37% (45% among films), against a bar of 15% and 90% for predicting no change", "least_change_taken_as_resolved": "57%"}, "Tauc gap": {"bar": "missed, with an error in a change of 23%, against a bar of 9% and 39% for predicting no change", "least_change_taken_as_resolved": "26%"}, "mean bond length": {"bar": "missed, with an error in a change of 2.7% among films, against a bar of 2% and 22% for predicting no change", "least_change_taken_as_resolved": "4%"}, "mean coordination number": {"bar": "missed, with an error in a change of 13% (15% among films), against a bar of 10% and 69% for predicting no change", "least_change_taken_as_resolved": "17%"}}}, "atoms_in_the_cell": {"Al": 28, "O": 62, "Si": 7, "Y": 4}, "density_g_per_cm3": 3.214, "youngs_modulus_gpa": 133.874, "mean_coordination": 4.718, "mean_bond_length_angstrom": 1.859, "formation_energy_ev_per_atom": -3.229, "bulk_modulus_gpa": 104.625, "shear_modulus_gpa": 52.021, "failures": [], "structure_from_the_learned_potential": {"cubic_cell_side_angstrom": 10.594, "positions_angstrom": {"Al": [[2.884, 10.252, 6.055], [4.975, 0.807, 0.994], [7.164, 3.116, 5.193], [5.131, 4.454, 9.056], [5.473, 5.515, 1.425], [9.966, 2.254, 3.406], [2.476, 2.637, 2.51], [0.604, 3.83, 0.985], [5.834, 8.942, 6.321], [10.499, 4.04, 6.188], [8.336, 7.679, 5.414], [7.406, 10.052, 9.041], [5.816, 7.451, 9.533], [8.763, 7.76, 8.503], [4.657, 1.304, 3.992], [5.828, 9.211, 2.85], [1.805, 2.18, 5.121], [4.173, 7.974, 1.124], [6.625, 5.95, 6.795], [10.075, 10.279, 9.809], [0.196, 6.413, 4.014], [8.366, 5.375, 3.504], [1.942, 1.073, 8.176], [4.495, 10.089, 9.028], [7.843, 0.105, 4.415], [2.17, 6.015, 1.799], [7.921, 0.181, 1.605], [0.19, 5.57, 9.541]], "O": [[4.921, 9.69, 1.416], [1.304, 0.141, 9.619], [0.376, 8.988, 3.032], [2.066, 2.713, 8.642], [10.455, 9.015, 0.499], [7.421, 5.482, 1.873], [4.277, 9.268, 5.642], [8.441, 10.549, 10.548], [1.155, 1.822, 3.426], [8.173, 7.029, 7.055], [10.044, 5.2, 5.002], [1.869, 4.254, 2.165], [6.026, 5.962, 8.564], [5.65, 4.26, 0.153], [1.71, 2.289, 0.761], [5.94, 0.622, 9.752], [7.777, 1.498, 5.472], [10.012, 1.383, 9.014], [0.96, 5.193, 8.029], [7.414, 8.286, 9.561], [1.722, 3.679, 6.289], [3.306, 10.583, 7.805], [3.817, 6.161, 1.196], [8.042, 3.625, 3.72], [4.349, 5.225, 5.252], [1.014, 5.606, 0.445], [4.356, 8.458, 9.801], [5.923, 9.508, 7.978], [9.8, 3.18, 1.874], [9.739, 10.284, 5.007], [7.536, 6.55, 4.442], [10.097, 7.783, 5.049], [10.18, 3.91, 10.01], [3.641, 0.698, 10.34], [5.572, 2.889, 8.367], [3.111, 3.24, 4.092], [6.59, 1.349, 1.494], [3.582, 4.785, 8.288], [1.871, 6.524, 3.581], [7.863, 2.793, 9.73], [1.284, 0.919, 6.562], [7.08, 4.367, 6.349], [2.255, 7.961, 1.357], [5.589, 7.238, 6.251], [9.506, 3.337, 7.53], [9.479, 6.683, 9.628], [9.331, 9.453, 8.35], [5.983, 7.133, 0.688], [10.3, 2.558, 5.181], [7.549, 9.175, 2.329], [7.597, 0.952, 8.01], [5.982, 0.086, 3.863], [4.777, 7.841, 3.042], [1.699, 9.118, 5.348], [5.183, 4.44, 2.808], [4.01, 1.613, 2.309], [1.841, 10.461, 1.545], [7.412, 9.221, 5.446], [3.269, 1.022, 5.043], [9.677, 6.337, 2.655], [8.769, 0.907, 2.977], [5.484, 2.751, 4.673]], "Si": [[9.398, 2.864, 9.072], [2.212, 4.113, 7.841], [4.512, 4.059, 4.219], [6.668, 1.915, 8.912], [1.08, 9.04, 1.582], [0.261, 9.189, 4.63], [2.114, 0.806, 0.292]], "Y": [[3.735, 7.227, 4.816], [9.53, 1.045, 6.733], [8.353, 7.356, 1.113], [7.466, 3.351, 1.475]]}}, "structure_relaxed_by_dft": {"cubic_cell_side_angstrom": 10.591, "positions_angstrom": {"Al": [[2.882, 10.246, 6.05], [4.971, 0.808, 0.993], [7.16, 3.117, 5.189], [5.119, 4.446, 9.078], [5.478, 5.518, 1.438], [9.953, 2.259, 3.405], [2.472, 2.636, 2.512], [0.614, 3.835, 0.981], [5.834, 8.939, 6.315], [10.492, 4.032, 6.181], [8.332, 7.667, 5.408], [7.408, 10.049, 9.027], [5.813, 7.446, 9.542], [8.762, 7.757, 8.5], [4.659, 1.305, 3.993], [5.823, 9.202, 2.858], [1.797, 2.175, 5.116], [4.173, 7.975, 1.121], [6.62, 5.941, 6.823], [10.072, 10.28, 9.804], [0.21, 6.402, 4.0], [8.376, 5.367, 3.487], [1.94, 1.067, 8.17], [4.499, 10.086, 9.017], [7.836, 0.105, 4.415], [2.183, 6.015, 1.788], [7.915, 0.18, 1.601], [0.187, 5.575, 9.54]], "O": [[4.916, 9.69, 1.424], [1.304, 0.135, 9.611], [0.381, 8.985, 3.029], [2.055, 2.705, 8.648], [10.451, 9.021, 0.497], [7.428, 5.47, 1.864], [4.276, 9.263, 5.635], [8.433, 10.544, 10.541], [1.146, 1.823, 3.422], [8.169, 7.019, 7.053], [10.053, 5.192, 4.989], [1.881, 4.258, 2.164], [6.016, 5.952, 8.581], [5.654, 4.248, 0.17], [1.703, 2.292, 0.761], [5.94, 0.617, 9.75], [7.773, 1.5, 5.467], [10.008, 1.383, 9.02], [0.956, 5.196, 8.023], [7.405, 8.285, 9.544], [1.717, 3.662, 6.296], [3.301, 10.572, 7.8], [3.825, 6.161, 1.176], [8.052, 3.618, 3.719], [4.314, 5.215, 5.301], [1.033, 5.602, 0.434], [4.362, 8.461, 9.801], [5.925, 9.521, 7.964], [9.804, 3.185, 1.871], [9.728, 10.279, 5.001], [7.549, 6.558, 4.403], [10.093, 7.769, 5.036], [10.178, 3.916, 10.006], [3.643, 0.705, 10.333], [5.558, 2.89, 8.372], [3.098, 3.24, 4.099], [6.586, 1.352, 1.486], [3.571, 4.781, 8.315], [1.884, 6.527, 3.565], [7.86, 2.795, 9.723], [1.284, 0.916, 6.556], [7.079, 4.369, 6.345], [2.257, 7.959, 1.348], [5.605, 7.233, 6.254], [9.501, 3.338, 7.523], [9.466, 6.68, 9.634], [9.324, 9.452, 8.346], [5.993, 7.135, 0.696], [10.296, 2.553, 5.179], [7.542, 9.174, 2.324], [7.594, 0.958, 8.002], [5.98, 0.088, 3.864], [4.771, 7.832, 3.04], [1.687, 9.119, 5.36], [5.172, 4.487, 2.846], [4.011, 1.621, 2.31], [1.846, 10.464, 1.544], [7.41, 9.212, 5.438], [3.268, 1.017, 5.034], [9.693, 6.321, 2.635], [8.761, 0.908, 2.973], [5.477, 2.756, 4.673]], "Si": [[9.397, 2.867, 9.067], [2.206, 4.107, 7.846], [4.494, 4.068, 4.241], [6.659, 1.913, 8.908], [1.083, 9.041, 1.578], [0.256, 9.18, 4.629], [2.114, 0.811, 0.287]], "Y": [[3.735, 7.22, 4.829], [9.525, 1.04, 6.73], [8.352, 7.355, 1.115], [7.482, 3.346, 1.458]]}}, "run_times": ["melt and quench on the learned potential PET-MAD-S 1.6 (with VASP's single points, to correct its pressure), 6 runs (101 atoms): 3,451 to 6,630 s each on 4 vCPUs (AMD EPYC, Intel Xeon).", "r²SCAN+rVV10 relaxation in VASP, 6 runs (101 atoms): 196 to 473 s each on 16 vCPUs (AMD EPYC, Intel Xeon).", "r²SCAN response to a field in VASP, 4 runs (101 atoms): 560 to 1,079 s each on 16 vCPUs (AMD EPYC, Intel Xeon).", "r²SCAN+rVV10 force constants in VASP, 4 runs (101 atoms): 417 to 732 s each on 16 vCPUs (AMD EPYC).", "r²SCAN+rVV10 elastic constants in VASP, 6 runs (101 atoms): 600 to 957 s each on 16 vCPUs (AMD EPYC, Intel Xeon).", "HSE06 levels in VASP, 4 runs (101 atoms): 144 to 192 s each on 16 vCPUs (AMD EPYC).", "r²SCAN optical spectrum in VASP, 4 runs (101 atoms): 335 to 661 s each on 16 vCPUs (AMD EPYC, Intel Xeon)."]}